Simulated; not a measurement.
{"material": "ScRh on InAlAs₂(110)", "family": "metallic compounds on III–V and II–VI semiconductors", "design": {"semiconductor": "InAlAs2", "face": "(110)", "contact": "ScRh"}, "name": "ScRh on InAlAs₂(110)", "semiconductor": "InAlAs2", "semiconductor_face": "(110)", "contact": "ScRh", "contact_structure": "relaxed from COD 2310892", "contact_space_group": "Pm-3m", "spin": "none, so any magnetic order is left out", "terminating_element": null, "segregated_element": null, "method": "Periodic cells of alternating semiconductor and contact, each with two interfaces and its own orientation of the contact, which takes the strain. The learned potential PET-MAD chose each cell's endings and arrangement. Our DFT code then relaxed all but the semiconductor's middle in r²SCAN (PAW, 480 eV). A barrier joins r²SCAN's Fermi level to the bulk's HSE06 band edges through the electrostatic potential in that middle, with spin–orbit coupling in the valence edge. It and the interface energy are means of the cell's two interfaces. The interface energy is against the bulk semiconductor and the strained contact, whose strain energy is the learned potential's, at the chemical potentials given, which are in the middle of any range that is left free, and against the pure element for any added atoms. That with no reservoir has each cell at the potentials that favour it least, of those that the two crystals allow with the difference between the two mixed elements held as given. A relaxation has settled once its forces are under 0.12 eV/Å and the next step promises under 0.03 eV, or once they are under 0.35 eV/Å and two steps have gained under 0.03 eV.", "check_against_measurements": {"summary": "This method failed its comparison with measurements on such contacts. Against 47 published barriers of cleanly laid contacts on III–V crystals, nearly all pure metals and two on an antimony-covered face, it was 0.30 eV off (root mean square), and 0.19 eV too low on average. The difference between two contacts on one crystal was 0.22 eV off, which is worse than the 0.17 eV of predicting none, though the difference between two semiconductors under one metal did beat that. These compounds, the ordered alloys and interface energies are unchecked. So these values are this method's, and aren't known to be a real contact's.", "properties": {}}, "notes": ["arsenic's chemical potential is against its layers as r²SCAN relaxed them, which lie much further apart than in grey arsenic", "every interface is clean and at 0 K; the search lets the outer 3 to 4 Å of each crystal mix, which for a reactive metal can take up most or all of the contact, as that may be only 11 Å thick", "the search is short and can miss the lowest arrangement, and the barriers have no image lowering or band bending", "the k-mesh is shifted to leave out the zone's centre, so states at a band's very edge aren't sampled; a negative barrier means that the Fermi level lies in the band, and its size is rough", "VASP supplied the band edges' small steps from the k-mesh to the true extrema, and the spin–orbit shift", "the two mixed elements' chemical potentials differ as the energies of formation of InAs and AlAs do, or as nearly as the contact allows", "InAlAs₂ is an ordered crystal, which stands for the alloy with equal parts"], "caution": "Some of these results are doubtful; see the notes after them.", "electron_barrier_eV": 0.38, "hole_barrier_eV": 0.98, "hse06_band_gap_eV": 1.36, "interface_energy_J_per_m2": 0.35, "interface_energy_with_no_reservoir_J_per_m2": 1.08, "values_are": "means over the cells", "cells_without_a_result": 0, "barrier_standard_error_eV": 0.07, "barrier_standard_error_is": "from the 0.14 eV by which such a contact's cells usually scatter", "chemical_potentials_against_the_elements_eV": {"In": -0.37, "Al": -0.85, "As": -0.37, "Sc": -1.09, "Rh": -1.09}, "cells": [{"contact_face": "(100)", "contact_strains_percent": [6.0, -0.2], "area_angstrom2": 98.1, "formula": "Al22As47In21Rh36Sc41", "electron_barrier_eV": 0.24, "hole_barrier_eV": 1.12, "interface_energy_J_per_m2": 0.25, "k_mesh": [4, 2, 1], "largest_force_eV_per_angstrom": 0.069, "relaxation_settled": true, "thickest_mixed_layer_angstrom": 0.6, "contact_atoms": 77, "contact_atoms_over_3.6_angstrom_from_the_semiconductors": 44, "structure_from_the_learned_potential": {"lattice_angstrom": [[4.156, 5.901, 0.0], [-12.467, 5.901, 0.0], [-5.838, 0.26, 36.609]], "species": ["Sc", "Sc", "Sc", "Sc", "Sc", "Sc", "Sc", "Sc", "Sc", "Rh", "Rh", "Rh", "Rh", "Rh", "Rh", "Rh", "Rh", "Rh", "Al", "Al", "As", "Sc", "Sc", "Sc", "Sc", "Sc", "Sc", "As", "As", "As", "As", "As", "As", "As", "In", "In", "In", "In", "Al", "Al", "Al", "Al", "As", "As", "As", "As", "As", "As", "As", "As", "In", "In", "In", "In", "Al", "As", "Al", "As", "Al", "As", "Al", "As", "As", "As", "As", "As", "In", "In", "In", "In", "Al", "As", "Al", "As", "Al", "As", "Al", "As", "As", "As", "As", "As", "In", "In", "In", "In", "Al", "As", "Al", "As", "Al", "As", "Al", "As", "As", "As", "As", "As", "In", "In", "In", "In", "Al", "Al", "Al", "Al", "As", "As", "As", "As", "As", "As", "As", "Sc", "Sc", "Sc", "Sc", "Sc", "In", "Sc", "Sc", "Sc", "Rh", "Rh", "Rh", "Rh", "Rh", "Rh", "Rh", "Rh", "Rh", "Sc", "Sc", "Sc", "Sc", "Sc", "Sc", "Sc", "Sc", "Sc", "Rh", "Rh", "Rh", "Rh", "Rh", "Rh", "Rh", "Rh", "Rh", "Sc", "Sc", "Sc", "Sc", "Sc", "Sc", "Sc", "Sc", "Sc", "Rh", "Rh", "Rh", "Rh", "Rh", "Rh", "Rh", "Rh", "Rh"], "cartesian_positions_angstrom": [[-1.098, 2.249, -15.291], [-6.666, 10.035, -15.222], [-3.38, 9.334, -15.216], [2.598, 4.902, -15.175], [-3.886, 6.12, -15.212], [-0.641, 5.53, -15.183], [-4.338, 2.878, -15.154], [-7.106, 6.742, -15.106], [-10.28, 7.437, -15.06], [-8.881, 5.175, -13.702], [-5.337, 8.038, -13.696], [1.223, 6.846, -13.615], [-2.468, 4.227, -13.591], [-12.166, 6.255, -13.564], [-2.014, 7.443, -13.605], [-8.576, 8.975, -13.557], [-5.662, 4.727, -13.587], [0.714, 3.598, -13.554], [-1.1, 2.307, -12.464], [-3.911, 6.072, -12.283], [-10.612, 7.812, -12.041], [-6.671, 10.204, -12.034], [-3.537, 9.306, -12.021], [2.709, 4.864, -11.936], [-0.589, 5.402, -11.908], [-8.127, 6.75, -11.879], [-4.228, 3.075, -11.87], [-5.729, 7.598, -11.266], [-2.083, 7.31, -11.009], [1.545, 7.002, -10.954], [-8.306, 4.898, -9.524], [-8.308, 10.465, -9.524], [-4.118, 4.712, -9.5], [-0.024, 4.49, -9.368], [-10.445, 8.733, -9.417], [-6.11, 9.038, -9.08], [-2.141, 3.016, -9.084], [-6.238, 3.246, -9.052], [-8.328, 11.726, -7.339], [-0.01, 5.83, -7.299], [-4.113, 5.878, -7.3], [-8.309, 5.94, -7.267], [-10.414, 7.213, -7.304], [-2.067, 7.251, -7.262], [-6.185, 7.232, -7.234], [-2.096, 1.249, -7.205], [-8.311, 4.554, -5.194], [-4.156, 4.554, -5.194], [-8.311, 10.455, -5.194], [0.0, 4.554, -5.194], [-6.233, 8.852, -5.194], [-6.233, 2.951, -5.194], [2.078, 2.951, -5.194], [-2.078, 2.951, -5.194], [-8.311, 5.901, -3.117], [-6.233, 7.249, -3.117], [-4.156, 5.901, -3.117], [-2.078, 7.249, -3.117], [4.156, 5.901, -3.117], [-10.389, 7.249, -3.117], [0.0, 5.901, -3.117], [-2.078, 1.348, -3.117], [-8.311, 4.554, -1.039], [-4.156, 4.554, -1.039], [-8.311, 10.455, -1.039], [0.0, 4.554, -1.039], [-6.233, 8.852, -1.039], [-6.233, 2.951, -1.039], [2.078, 2.951, -1.039], [-2.078, 2.951, -1.039], [-8.311, 5.901, 1.039], [-6.233, 7.249, 1.039], [-4.156, 5.901, 1.039], [-2.078, 7.249, 1.039], [4.156, 5.901, 1.039], [-10.389, 7.249, 1.039], [0.0, 5.901, 1.039], [-2.078, 1.348, 1.039], [-8.311, 4.554, 3.117], [-4.156, 4.554, 3.117], [-8.311, 10.455, 3.117], [0.0, 4.554, 3.117], [-6.233, 8.852, 3.117], [-6.233, 2.951, 3.117], [2.078, 2.951, 3.117], [-2.078, 2.951, 3.117], [-8.311, 5.901, 5.194], [-6.233, 7.249, 5.194], [-4.156, 5.901, 5.194], [-2.078, 7.249, 5.194], [4.156, 5.901, 5.194], [-10.389, 7.249, 5.194], [0.0, 5.901, 5.194], [-2.078, 1.348, 5.194], [-4.244, 4.386, 7.163], [-8.231, 10.503, 7.227], [-8.279, 4.532, 7.24], [-0.032, 4.503, 7.248], [-10.339, 8.949, 7.223], [-6.192, 8.849, 7.298], [-2.111, 2.875, 7.358], [-2.154, 8.655, 7.435], [-12.322, 6.208, 9.065], [-8.31, 6.094, 9.122], [-4.317, 5.726, 9.161], [0.012, 5.644, 9.409], [-6.201, 7.33, 9.498], [-10.278, 7.655, 9.53], [-2.092, 1.343, 9.555], [-2.178, 6.935, 9.581], [-4.736, 3.853, 10.808], [-8.321, 4.323, 10.848], [-7.683, 10.691, 10.947], [-6.316, 5.792, 11.857], [-9.629, 9.383, 11.916], [-6.125, 8.828, 11.904], [-2.66, 8.367, 11.903], [0.584, 7.645, 11.944], [0.001, 4.411, 11.953], [-9.781, 6.283, 11.958], [-2.858, 5.238, 11.969], [-0.561, 1.143, 12.013], [-4.968, 3.845, 13.497], [-4.533, 7.06, 13.495], [-8.311, 4.437, 13.501], [-7.96, 7.658, 13.502], [-7.502, 10.949, 13.559], [-1.854, 3.108, 13.577], [1.862, 5.756, 13.583], [1.266, 2.357, 13.603], [-1.302, 6.515, 13.605], [-6.452, 5.758, 15.073], [-0.009, 4.441, 15.117], [-6.021, 9.008, 15.086], [-9.272, 9.638, 15.116], [-2.755, 8.416, 15.097], [-3.21, 5.125, 15.135], [0.474, 7.741, 15.17], [-9.721, 6.355, 15.127], [-0.491, 1.125, 15.194], [-7.412, 10.948, 16.67], [-7.861, 7.695, 16.693], [-8.316, 4.43, 16.646], [1.822, 5.727, 16.724], [1.358, 2.452, 16.723], [-1.384, 6.419, 16.728], [-1.856, 3.144, 16.731], [-4.619, 7.073, 16.692], [-5.074, 3.814, 16.681], [-9.255, 9.663, 18.263], [-9.714, 6.39, 18.257], [-6.012, 9.019, 18.262], [-0.008, 4.432, 18.277], [-0.483, 1.144, 18.323], [-3.231, 5.108, 18.289], [0.458, 7.721, 18.332], [-6.47, 5.751, 18.253], [-2.768, 8.383, 18.233], [-7.408, 10.976, 19.812], [-7.852, 7.69, 19.848], [-8.324, 4.445, 19.804], [1.836, 5.744, 19.86], [1.354, 2.428, 19.854], [-1.38, 6.435, 19.873], [-1.882, 3.115, 19.886], [-4.631, 7.081, 19.852], [-5.078, 3.806, 19.853]]}, "structure_relaxed_in_r2scan": {"lattice_angstrom": [[4.156, 5.901, 0.0], [-12.467, 5.901, 0.0], [-5.828, 0.273, 36.618]], "species": ["Sc", "Sc", "Sc", "Sc", "Sc", "Sc", "Sc", "Sc", "Sc", "Rh", "Rh", "Rh", "Rh", "Rh", "Rh", "Rh", "Rh", "Rh", "Al", "Al", "As", "Sc", "Sc", "Sc", "Sc", "Sc", "Sc", "As", "As", "As", "As", "As", "As", "As", "In", "In", "In", "In", "Al", "Al", "Al", "Al", "As", "As", "As", "As", "As", "As", "As", "As", "In", "In", "In", "In", "Al", "As", "Al", "As", "Al", "As", "Al", "As", "As", "As", "As", "As", "In", "In", "In", "In", "Al", "As", "Al", "As", "Al", "As", "Al", "As", "As", "As", "As", "As", "In", "In", "In", "In", "Al", "As", "Al", "As", "Al", "As", "Al", "As", "As", "As", "As", "As", "In", "In", "In", "In", "Al", "Al", "Al", "Al", "As", "As", "As", "As", "As", "As", "As", "Sc", "Sc", "Sc", "Sc", "Sc", "In", "Sc", "Sc", "Sc", "Rh", "Rh", "Rh", "Rh", "Rh", "Rh", "Rh", "Rh", "Rh", "Sc", "Sc", "Sc", "Sc", "Sc", "Sc", "Sc", "Sc", "Sc", "Rh", "Rh", "Rh", "Rh", "Rh", "Rh", "Rh", "Rh", "Rh", "Sc", "Sc", "Sc", "Sc", "Sc", "Sc", "Sc", "Sc", "Sc", "Rh", "Rh", "Rh", "Rh", "Rh", "Rh", "Rh", "Rh", "Rh"], "cartesian_positions_angstrom": [[-1.086, 2.256, -15.278], [-6.68, 10.014, -15.241], [-3.388, 9.317, -15.209], [2.587, 4.904, -15.173], [-3.889, 6.116, -15.194], [-0.642, 5.524, -15.178], [-4.327, 2.872, -15.146], [-7.111, 6.705, -15.117], [-10.26, 7.409, -15.026], [-8.885, 5.126, -13.729], [-5.396, 8.021, -13.708], [1.247, 6.877, -13.625], [-2.46, 4.224, -13.604], [-12.164, 6.264, -13.565], [-2.019, 7.433, -13.626], [-8.58, 9.001, -13.578], [-5.637, 4.697, -13.602], [0.737, 3.588, -13.572], [-1.08, 2.318, -12.465], [-3.938, 6.07, -12.292], [-10.609, 7.823, -12.028], [-6.669, 10.256, -12.045], [-3.543, 9.319, -12.025], [2.706, 4.864, -11.934], [-0.589, 5.404, -11.906], [-8.097, 6.794, -11.978], [-4.211, 3.074, -11.873], [-5.712, 7.638, -11.258], [-2.088, 7.314, -11.039], [1.562, 6.999, -10.965], [-8.295, 4.925, -9.529], [-8.326, 10.475, -9.507], [-4.142, 4.706, -9.483], [-0.053, 4.487, -9.341], [-10.457, 8.753, -9.411], [-6.111, 9.077, -9.099], [-2.169, 3.012, -9.095], [-6.261, 3.236, -9.071], [-8.326, 11.737, -7.347], [-0.026, 5.839, -7.305], [-4.128, 5.879, -7.307], [-8.296, 5.952, -7.281], [-10.41, 7.221, -7.289], [-2.08, 7.259, -7.257], [-6.184, 7.262, -7.246], [-2.101, 1.256, -7.2], [-8.311, 4.554, -5.194], [-4.156, 4.554, -5.194], [-8.311, 10.455, -5.194], [0.0, 4.554, -5.194], [-6.233, 8.852, -5.194], [-6.233, 2.951, -5.194], [2.078, 2.951, -5.194], [-2.078, 2.951, -5.194], [-8.311, 5.901, -3.117], [-6.233, 7.249, -3.117], [-4.156, 5.901, -3.117], [-2.078, 7.249, -3.117], [4.156, 5.901, -3.117], [-10.389, 7.249, -3.117], [0.0, 5.901, -3.117], [-2.078, 1.348, -3.117], [-8.311, 4.554, -1.039], [-4.156, 4.554, -1.039], [-8.311, 10.455, -1.039], [0.0, 4.554, -1.039], [-6.233, 8.852, -1.039], [-6.233, 2.951, -1.039], [2.078, 2.951, -1.039], [-2.078, 2.951, -1.039], [-8.311, 5.901, 1.039], [-6.233, 7.249, 1.039], [-4.156, 5.901, 1.039], [-2.078, 7.249, 1.039], [4.156, 5.901, 1.039], [-10.389, 7.249, 1.039], [0.0, 5.901, 1.039], [-2.078, 1.348, 1.039], [-8.311, 4.554, 3.117], [-4.156, 4.554, 3.117], [-8.311, 10.455, 3.117], [0.0, 4.554, 3.117], [-6.233, 8.852, 3.117], [-6.233, 2.951, 3.117], [2.078, 2.951, 3.117], [-2.078, 2.951, 3.117], [-8.311, 5.901, 5.194], [-6.233, 7.249, 5.194], [-4.156, 5.901, 5.194], [-2.078, 7.249, 5.194], [4.156, 5.901, 5.194], [-10.389, 7.249, 5.194], [0.0, 5.901, 5.194], [-2.078, 1.348, 5.194], [-4.245, 4.392, 7.156], [-8.227, 10.505, 7.22], [-8.273, 4.535, 7.233], [-0.03, 4.499, 7.228], [-10.333, 8.95, 7.226], [-6.191, 8.851, 7.302], [-2.111, 2.878, 7.372], [-2.15, 8.654, 7.444], [-12.332, 6.199, 9.078], [-8.323, 6.093, 9.132], [-4.324, 5.722, 9.178], [0.012, 5.611, 9.417], [-6.209, 7.318, 9.472], [-10.29, 7.643, 9.506], [-2.106, 1.327, 9.528], [-2.174, 6.92, 9.545], [-4.732, 3.842, 10.8], [-8.322, 4.328, 10.852], [-7.693, 10.724, 10.976], [-6.304, 5.783, 11.871], [-9.644, 9.383, 11.91], [-6.146, 8.824, 11.875], [-2.674, 8.352, 11.882], [0.578, 7.628, 11.937], [0.019, 4.45, 11.984], [-9.765, 6.288, 11.98], [-2.847, 5.218, 11.988], [-0.55, 1.222, 11.99], [-4.943, 3.85, 13.484], [-4.54, 7.065, 13.505], [-8.312, 4.443, 13.508], [-7.942, 7.654, 13.519], [-7.518, 10.955, 13.558], [-1.836, 3.102, 13.582], [1.866, 5.805, 13.59], [1.277, 2.365, 13.623], [-1.311, 6.526, 13.617], [-6.452, 5.766, 15.062], [-0.002, 4.45, 15.087], [-6.02, 9.003, 15.068], [-9.262, 9.633, 15.11], [-2.764, 8.426, 15.082], [-3.211, 5.139, 15.141], [0.468, 7.755, 15.171], [-9.717, 6.352, 15.127], [-0.479, 1.123, 15.197], [-7.402, 10.951, 16.675], [-7.857, 7.697, 16.699], [-8.313, 4.431, 16.65], [1.829, 5.734, 16.727], [1.364, 2.46, 16.731], [-1.374, 6.415, 16.734], [-1.848, 3.137, 16.73], [-4.611, 7.073, 16.694], [-5.071, 3.808, 16.674], [-9.244, 9.663, 18.265], [-9.711, 6.396, 18.267], [-6.004, 9.02, 18.264], [-0.01, 4.431, 18.262], [-0.477, 1.146, 18.328], [-3.228, 5.109, 18.29], [0.456, 7.721, 18.341], [-6.466, 5.753, 18.252], [-2.768, 8.384, 18.233], [-7.398, 10.974, 19.816], [-7.841, 7.694, 19.849], [-8.312, 4.452, 19.812], [1.836, 5.735, 19.851], [1.363, 2.437, 19.851], [-1.376, 6.44, 19.878], [-1.882, 3.115, 19.879], [-4.618, 7.082, 19.851], [-5.064, 3.804, 19.847]]}}, {"contact_face": "(100)", "contact_strains_percent": [5.9, -0.1], "area_angstrom2": 98.1, "formula": "Al22As52In24Rh36Sc44", "electron_barrier_eV": 0.48, "hole_barrier_eV": 0.88, "interface_energy_J_per_m2": 0.4, "rough_electron_barriers_at_the_semiconductors_upper_and_lower_faces_from_the_field_in_its_middle_eV": [0.42, 0.53], "k_mesh": [4, 4, 1], "largest_force_eV_per_angstrom": 0.061, "relaxation_settled": true, "thickest_mixed_layer_angstrom": 2.9, "contact_atoms": 80, "contact_atoms_over_3.6_angstrom_from_the_semiconductors": 46, "structure_from_the_learned_potential": {"lattice_angstrom": [[8.311, 5.901, 0.0], [-8.311, 5.901, 0.0], [1.266, -3.776, 39.709]], "species": ["Sc", "Sc", "Sc", "Sc", "Sc", "Sc", "Sc", "Sc", "Sc", "Rh", "Rh", "Rh", "Rh", "Rh", "Rh", "Rh", "Rh", "Rh", "Al", "Sc", "Sc", "Sc", "Sc", "Sc", "Sc", "Sc", "Sc", "As", "As", "As", "As", "As", "As", "As", "As", "In", "In", "In", "As", "In", "Al", "Al", "Al", "Al", "As", "As", "As", "As", "As", "As", "As", "As", "In", "In", "In", "In", "Al", "As", "Al", "As", "Al", "As", "Al", "As", "As", "As", "As", "As", "In", "In", "In", "In", "Al", "As", "Al", "As", "Al", "As", "Al", "As", "As", "As", "As", "As", "In", "In", "In", "In", "Al", "As", "Al", "As", "Al", "As", "Al", "As", "As", "As", "As", "As", "In", "In", "In", "In", "Al", "Al", "Al", "Al", "As", "As", "As", "As", "In", "In", "In", "As", "As", "Sc", "In", "As", "As", "As", "As", "As", "Sc", "Sc", "Sc", "Sc", "Sc", "Sc", "Sc", "Sc", "Al", "Rh", "Rh", "Rh", "Rh", "Rh", "Rh", "Rh", "Rh", "Rh", "Sc", "Sc", "Sc", "Sc", "Sc", "Sc", "Sc", "Sc", "Sc", "Rh", "Rh", "Rh", "Rh", "Rh", "Rh", "Rh", "Rh", "Rh", "Sc", "Sc", "Sc", "Sc", "Sc", "Sc", "Sc", "Sc", "Sc", "Rh", "Rh", "Rh", "Rh", "Rh", "Rh", "Rh", "Rh", "Rh"], "cartesian_positions_angstrom": [[0.53, 2.509, -15.844], [-4.98, 6.432, -15.798], [-0.374, 7.115, -15.789], [6.998, 5.8, -15.752], [-3.154, 9.085, -15.767], [2.387, 5.145, -15.727], [1.473, 9.729, -15.707], [4.23, 7.76, -15.7], [-2.229, 4.482, -15.638], [2.84, 2.824, -14.265], [-7.329, 6.073, -14.192], [-4.536, 4.106, -14.178], [-2.629, 6.847, -14.165], [-1.814, 2.164, -14.146], [-0.837, 9.408, -14.153], [1.914, 7.463, -14.136], [0.086, 4.815, -14.136], [4.675, 5.456, -14.126], [-0.341, 7.142, -12.9], [0.507, 2.364, -12.787], [-4.877, 6.402, -12.736], [7.058, 5.643, -12.575], [-3.207, 9.182, -12.594], [4.202, 7.689, -12.473], [1.363, 9.764, -12.417], [2.254, 5.067, -12.512], [-1.895, 4.552, -12.22], [2.736, 2.647, -11.547], [-4.49, 4.247, -11.425], [-2.327, 6.998, -11.402], [1.671, 7.311, -11.394], [-1.686, 1.968, -11.38], [-0.03, 10.545, -9.687], [4.219, 4.852, -9.527], [-0.073, 4.802, -9.485], [-2.145, 8.945, -9.357], [1.838, 8.79, -9.105], [2.072, 3.382, -9.05], [-4.216, 4.238, -8.939], [-1.891, 3.043, -8.941], [0.054, 11.712, -7.39], [4.207, 5.87, -7.301], [-0.07, 5.871, -7.286], [-4.182, 5.984, -7.235], [-6.258, 7.286, -7.34], [-2.1, 7.298, -7.312], [2.045, 7.117, -7.169], [6.314, 7.121, -7.158], [-4.156, 4.554, -5.194], [0.0, 10.455, -5.194], [0.0, 4.554, -5.194], [4.156, 4.554, -5.194], [2.078, 8.852, -5.194], [-2.078, 8.852, -5.194], [-2.078, 2.951, -5.194], [2.078, 2.951, -5.194], [-4.156, 5.901, -3.117], [2.078, 7.249, -3.117], [8.311, 5.901, -3.117], [-2.078, 7.249, -3.117], [0.0, 5.901, -3.117], [6.233, 7.249, -3.117], [4.156, 5.901, -3.117], [-6.233, 7.249, -3.117], [-4.156, 4.554, -1.039], [0.0, 10.455, -1.039], [0.0, 4.554, -1.039], [4.156, 4.554, -1.039], [2.078, 8.852, -1.039], [-2.078, 8.852, -1.039], [-2.078, 2.951, -1.039], [2.078, 2.951, -1.039], [-4.156, 5.901, 1.039], [2.078, 7.249, 1.039], [8.311, 5.901, 1.039], [-2.078, 7.249, 1.039], [0.0, 5.901, 1.039], [6.233, 7.249, 1.039], [4.156, 5.901, 1.039], [-6.233, 7.249, 1.039], [-4.156, 4.554, 3.117], [0.0, 10.455, 3.117], [0.0, 4.554, 3.117], [4.156, 4.554, 3.117], [2.078, 8.852, 3.117], [-2.078, 8.852, 3.117], [-2.078, 2.951, 3.117], [2.078, 2.951, 3.117], [-4.156, 5.901, 5.194], [2.078, 7.249, 5.194], [8.311, 5.901, 5.194], [-2.078, 7.249, 5.194], [0.0, 5.901, 5.194], [6.233, 7.249, 5.194], [4.156, 5.901, 5.194], [-6.233, 7.249, 5.194], [-4.177, 4.498, 7.204], [0.018, 4.574, 7.264], [-0.006, 10.434, 7.282], [4.173, 4.6, 7.337], [-2.058, 2.968, 7.254], [2.118, 2.987, 7.267], [-2.114, 8.838, 7.284], [2.046, 8.783, 7.289], [-4.325, 5.742, 9.288], [-0.006, 11.906, 9.267], [-0.059, 5.919, 9.32], [4.148, 5.967, 9.421], [-2.201, 7.172, 9.39], [-6.199, 7.307, 9.384], [6.222, 7.403, 9.465], [2.048, 7.293, 9.488], [2.728, 9.59, 10.789], [-1.973, 8.993, 11.254], [0.14, 4.109, 11.327], [0.142, 10.666, 11.439], [4.206, 4.755, 11.703], [6.358, 6.397, 11.86], [2.434, 2.394, 11.872], [-1.41, 2.696, 13.201], [2.439, 8.512, 13.364], [0.575, 5.696, 13.45], [-2.439, 7.59, 13.45], [-4.506, 4.798, 13.567], [1.188, 10.954, 14.068], [2.94, 5.876, 14.432], [-1.882, 5.185, 14.39], [0.956, 3.172, 14.442], [-2.774, 10.007, 14.506], [0.01, 8.007, 14.588], [-4.785, 7.271, 14.624], [4.721, 8.438, 14.713], [7.22, 6.618, 14.932], [3.221, 3.665, 16.073], [-0.579, 10.263, 16.076], [0.463, 5.573, 16.077], [-7.08, 6.949, 16.095], [-1.361, 2.982, 16.128], [-2.366, 7.648, 16.111], [2.34, 8.151, 16.114], [-4.17, 4.958, 16.143], [5.044, 6.249, 16.174], [1.806, 10.522, 17.538], [-1.879, 5.31, 17.637], [2.713, 5.945, 17.684], [0.903, 3.334, 17.677], [-0.033, 7.902, 17.683], [-2.821, 9.864, 17.72], [-4.656, 7.249, 17.724], [4.575, 8.583, 17.764], [7.349, 6.603, 17.81], [-0.493, 10.201, 19.261], [-6.957, 6.925, 19.253], [3.193, 3.647, 19.283], [2.259, 8.249, 19.23], [-4.201, 4.971, 19.237], [-2.344, 7.587, 19.239], [5.034, 6.274, 19.288], [-1.419, 3.005, 19.275], [0.417, 5.616, 19.228], [1.81, 10.538, 20.752], [-4.656, 7.262, 20.844], [-2.805, 9.882, 20.849], [4.575, 8.57, 20.832], [-1.89, 5.296, 20.802], [-0.041, 7.918, 20.82], [7.352, 6.601, 20.895], [0.888, 3.323, 20.809], [2.728, 5.949, 20.837], [-0.512, 10.217, 22.419], [-6.967, 6.937, 22.392], [3.195, 3.658, 22.425], [2.268, 8.244, 22.363], [-4.198, 4.969, 22.38], [-2.352, 7.593, 22.382], [5.049, 6.271, 22.404], [-1.413, 3.001, 22.408], [0.418, 5.628, 22.368]]}, "structure_relaxed_in_r2scan": {"lattice_angstrom": [[8.311, 5.901, 0.0], [-8.311, 5.901, 0.0], [1.275, -3.789, 39.764]], "species": ["Sc", "Sc", "Sc", "Sc", "Sc", "Sc", "Sc", "Sc", "Sc", "Rh", "Rh", "Rh", "Rh", "Rh", "Rh", "Rh", "Rh", "Rh", "Al", "Sc", "Sc", "Sc", "Sc", "Sc", "Sc", "Sc", "Sc", "As", "As", "As", "As", "As", "As", "As", "As", "In", "In", "In", "As", "In", "Al", "Al", "Al", "Al", "As", "As", "As", "As", "As", "As", "As", "As", "In", "In", "In", "In", "Al", "As", "Al", "As", "Al", "As", "Al", "As", "As", "As", "As", "As", "In", "In", "In", "In", "Al", "As", "Al", "As", "Al", "As", "Al", "As", "As", "As", "As", "As", "In", "In", "In", "In", "Al", "As", "Al", "As", "Al", "As", "Al", "As", "As", "As", "As", "As", "In", "In", "In", "In", "Al", "Al", "Al", "Al", "As", "As", "As", "As", "In", "In", "In", "As", "As", "Sc", "In", "As", "As", "As", "As", "As", "Sc", "Sc", "Sc", "Sc", "Sc", "Sc", "Sc", "Sc", "Al", "Rh", "Rh", "Rh", "Rh", "Rh", "Rh", "Rh", "Rh", "Rh", "Sc", "Sc", "Sc", "Sc", "Sc", "Sc", "Sc", "Sc", "Sc", "Rh", "Rh", "Rh", "Rh", "Rh", "Rh", "Rh", "Rh", "Rh", "Sc", "Sc", "Sc", "Sc", "Sc", "Sc", "Sc", "Sc", "Sc", "Rh", "Rh", "Rh", "Rh", "Rh", "Rh", "Rh", "Rh", "Rh"], "cartesian_positions_angstrom": [[0.522, 2.519, -15.881], [-4.986, 6.446, -15.803], [-0.375, 7.12, -15.801], [6.991, 5.808, -15.778], [-3.156, 9.102, -15.799], [2.378, 5.147, -15.764], [1.462, 9.74, -15.752], [4.226, 7.766, -15.756], [-2.233, 4.494, -15.642], [2.823, 2.828, -14.285], [-7.33, 6.068, -14.23], [-4.567, 4.118, -14.257], [-2.615, 6.868, -14.196], [-1.809, 2.167, -14.188], [-0.83, 9.417, -14.195], [1.901, 7.466, -14.183], [0.076, 4.826, -14.19], [4.679, 5.469, -14.186], [-0.358, 7.168, -12.892], [0.51, 2.346, -12.809], [-4.868, 6.393, -12.701], [7.1, 5.64, -12.578], [-3.203, 9.208, -12.626], [4.206, 7.675, -12.545], [1.371, 9.749, -12.458], [2.198, 5.082, -12.549], [-1.873, 4.574, -12.196], [2.738, 2.694, -11.582], [-4.47, 4.202, -11.473], [-2.365, 7.005, -11.406], [1.671, 7.303, -11.404], [-1.696, 1.979, -11.404], [-0.034, 10.577, -9.692], [4.215, 4.828, -9.495], [-0.091, 4.803, -9.462], [-2.125, 8.956, -9.362], [1.825, 8.794, -9.143], [2.06, 3.382, -9.054], [-4.242, 4.246, -8.955], [-1.928, 3.046, -8.958], [0.051, 11.718, -7.39], [4.206, 5.879, -7.293], [-0.076, 5.882, -7.279], [-4.179, 5.976, -7.241], [-6.257, 7.286, -7.338], [-2.103, 7.304, -7.311], [2.038, 7.133, -7.178], [6.31, 7.132, -7.158], [-4.156, 4.554, -5.194], [0.0, 10.455, -5.194], [0.0, 4.554, -5.194], [4.156, 4.554, -5.194], [2.078, 8.852, -5.194], [-2.078, 8.852, -5.194], [-2.078, 2.951, -5.194], [2.078, 2.951, -5.194], [-4.156, 5.901, -3.117], [2.078, 7.249, -3.117], [8.311, 5.901, -3.117], [-2.078, 7.249, -3.117], [0.0, 5.901, -3.117], [6.233, 7.249, -3.117], [4.156, 5.901, -3.117], [-6.233, 7.249, -3.117], [-4.156, 4.554, -1.039], [0.0, 10.455, -1.039], [0.0, 4.554, -1.039], [4.156, 4.554, -1.039], [2.078, 8.852, -1.039], [-2.078, 8.852, -1.039], [-2.078, 2.951, -1.039], [2.078, 2.951, -1.039], [-4.156, 5.901, 1.039], [2.078, 7.249, 1.039], [8.311, 5.901, 1.039], [-2.078, 7.249, 1.039], [0.0, 5.901, 1.039], [6.233, 7.249, 1.039], [4.156, 5.901, 1.039], [-6.233, 7.249, 1.039], [-4.156, 4.554, 3.117], [0.0, 10.455, 3.117], [0.0, 4.554, 3.117], [4.156, 4.554, 3.117], [2.078, 8.852, 3.117], [-2.078, 8.852, 3.117], [-2.078, 2.951, 3.117], [2.078, 2.951, 3.117], [-4.156, 5.901, 5.194], [2.078, 7.249, 5.194], [8.311, 5.901, 5.194], [-2.078, 7.249, 5.194], [0.0, 5.901, 5.194], [6.233, 7.249, 5.194], [4.156, 5.901, 5.194], [-6.233, 7.249, 5.194], [-4.165, 4.487, 7.194], [0.015, 4.576, 7.256], [-0.005, 10.422, 7.257], [4.174, 4.603, 7.333], [-2.046, 2.96, 7.266], [2.114, 2.986, 7.283], [-2.119, 8.826, 7.3], [2.058, 8.769, 7.31], [-4.324, 5.754, 9.279], [-0.014, 11.902, 9.238], [-0.045, 5.888, 9.366], [4.181, 5.982, 9.432], [-2.193, 7.155, 9.396], [-6.209, 7.298, 9.38], [6.244, 7.418, 9.479], [2.061, 7.282, 9.497], [2.737, 9.59, 10.797], [-1.998, 9.0, 11.249], [0.212, 4.051, 11.317], [0.158, 10.594, 11.326], [4.216, 4.779, 11.703], [6.443, 6.371, 11.894], [2.461, 2.348, 11.886], [-1.516, 2.771, 13.144], [2.41, 8.521, 13.392], [0.581, 5.734, 13.456], [-2.443, 7.623, 13.474], [-4.554, 4.816, 13.656], [1.062, 11.016, 13.986], [2.972, 5.814, 14.4], [-1.898, 5.196, 14.336], [0.905, 3.172, 14.373], [-2.667, 10.088, 14.454], [-0.006, 7.998, 14.626], [-4.808, 7.327, 14.59], [4.701, 8.434, 14.744], [7.191, 6.64, 14.831], [3.194, 3.675, 16.087], [-0.536, 10.234, 16.123], [0.464, 5.589, 16.083], [-7.093, 6.956, 16.081], [-1.379, 2.966, 16.14], [-2.354, 7.652, 16.127], [2.333, 8.199, 16.139], [-4.198, 4.939, 16.186], [5.04, 6.244, 16.183], [1.792, 10.544, 17.54], [-1.882, 5.316, 17.611], [2.715, 5.948, 17.665], [0.9, 3.33, 17.646], [-0.031, 7.916, 17.711], [-2.823, 9.875, 17.693], [-4.665, 7.259, 17.702], [4.583, 8.579, 17.787], [7.352, 6.597, 17.765], [-0.505, 10.217, 19.29], [-6.967, 6.926, 19.261], [3.194, 3.651, 19.284], [2.269, 8.247, 19.24], [-4.19, 4.974, 19.255], [-2.349, 7.591, 19.237], [5.046, 6.265, 19.298], [-1.41, 3.004, 19.28], [0.423, 5.618, 19.23], [1.81, 10.54, 20.76], [-4.661, 7.26, 20.843], [-2.807, 9.881, 20.845], [4.583, 8.57, 20.86], [-1.88, 5.298, 20.804], [-0.036, 7.915, 20.837], [7.354, 6.601, 20.909], [0.891, 3.322, 20.816], [2.731, 5.945, 20.836], [-0.509, 10.209, 22.437], [-6.966, 6.934, 22.406], [3.198, 3.652, 22.433], [2.272, 8.235, 22.376], [-4.187, 4.966, 22.398], [-2.352, 7.594, 22.387], [5.051, 6.268, 22.415], [-1.413, 3.003, 22.431], [0.426, 5.621, 22.38]]}}, {"contact_face": "(210)", "contact_strains_percent": [5.9, 0.5], "area_angstrom2": 73.6, "formula": "Al16As36In17Rh24Sc30", "electron_barrier_eV": 0.36, "hole_barrier_eV": 1.0, "interface_energy_J_per_m2": 0.46, "rough_electron_barriers_at_the_semiconductors_upper_and_lower_faces_from_the_field_in_its_middle_eV": [0.48, 0.24], "k_mesh": [4, 4, 1], "largest_force_eV_per_angstrom": 0.061, "relaxation_settled": true, "thickest_mixed_layer_angstrom": 1.1, "contact_atoms": 54, "contact_atoms_over_3.6_angstrom_from_the_semiconductors": 31, "structure_from_the_learned_potential": {"lattice_angstrom": [[4.156, 5.901, 0.0], [-8.311, 5.901, 0.0], [-0.37, 0.619, 36.824]], "species": ["Sc", "Sc", "Sc", "Rh", "Rh", "Rh", "Sc", "Sc", "Sc", "Rh", "Rh", "Rh", "Sc", "Sc", "Sc", "As", "As", "Sc", "Al", "As", "As", "As", "As", "In", "In", "In", "Al", "Al", "Al", "As", "As", "As", "As", "As", "As", "In", "In", "In", "Al", "As", "Al", "As", "Al", "As", "As", "As", "As", "In", "In", "In", "Al", "As", "Al", "As", "Al", "As", "As", "As", "As", "In", "In", "In", "Al", "As", "Al", "As", "Al", "As", "As", "As", "As", "In", "In", "In", "Al", "Al", "As", "Al", "As", "As", "As", "As", "In", "Sc", "Sc", "In", "As", "Sc", "Sc", "Sc", "Rh", "Rh", "Rh", "Sc", "Sc", "Sc", "Rh", "Rh", "Rh", "Sc", "Sc", "Sc", "Rh", "Rh", "Rh", "Sc", "Sc", "Sc", "Rh", "Rh", "Rh", "Sc", "Sc", "Sc", "Rh", "Rh", "Rh", "Sc", "Sc", "Sc", "Rh", "Rh", "Rh"], "cartesian_positions_angstrom": [[3.018, 6.52, -15.54], [-2.413, 10.388, -15.441], [0.284, 8.458, -15.416], [-6.684, 7.27, -14.689], [-1.305, 3.356, -14.705], [-4.016, 5.319, -14.614], [1.372, 4.158, -14.083], [-1.412, 6.086, -14.011], [-4.069, 8.063, -13.768], [-4.204, 10.978, -13.605], [1.256, 6.782, -13.44], [-1.338, 8.961, -13.357], [-0.305, 1.801, -12.794], [-3.197, 3.683, -12.447], [-5.958, 5.477, -12.391], [-6.148, 8.188, -11.938], [-2.23, 7.294, -11.642], [2.943, 4.875, -11.463], [-0.1, 5.981, -11.401], [1.944, 7.34, -11.02], [-4.282, 4.721, -9.639], [-4.012, 10.417, -9.272], [0.048, 4.588, -9.315], [-1.981, 8.733, -9.386], [-6.169, 8.796, -9.257], [-2.185, 3.237, -9.097], [-4.158, 5.833, -7.36], [-4.164, 11.777, -7.257], [0.013, 5.922, -7.234], [-2.081, 7.202, -7.275], [2.079, 7.271, -7.261], [-6.231, 7.186, -7.253], [-4.156, 4.554, -5.194], [-4.156, 10.455, -5.194], [0.0, 4.554, -5.194], [-2.078, 8.852, -5.194], [2.078, 2.951, -5.194], [-2.078, 2.951, -5.194], [-4.156, 5.901, -3.117], [-2.078, 7.249, -3.117], [4.156, 5.901, -3.117], [-6.233, 7.249, -3.117], [0.0, 5.901, -3.117], [2.078, 7.249, -3.117], [-4.156, 4.554, -1.039], [-4.156, 10.455, -1.039], [0.0, 4.554, -1.039], [-2.078, 8.852, -1.039], [2.078, 2.951, -1.039], [-2.078, 2.951, -1.039], [-4.156, 5.901, 1.039], [-2.078, 7.249, 1.039], [4.156, 5.901, 1.039], [-6.233, 7.249, 1.039], [0.0, 5.901, 1.039], [2.078, 7.249, 1.039], [-4.156, 4.554, 3.117], [-4.156, 10.455, 3.117], [0.0, 4.554, 3.117], [-2.078, 8.852, 3.117], [-6.233, 8.852, 3.117], [-2.078, 2.951, 3.117], [-4.156, 5.901, 5.194], [-2.078, 7.249, 5.194], [4.156, 5.901, 5.194], [-6.233, 7.249, 5.194], [0.0, 5.901, 5.194], [2.078, 7.249, 5.194], [0.051, 4.471, 7.228], [-4.173, 4.51, 7.236], [-4.211, 10.523, 7.282], [-2.16, 8.931, 7.179], [-2.075, 2.95, 7.271], [-6.165, 8.734, 7.422], [-0.145, 6.03, 9.082], [-4.216, 5.857, 9.282], [-2.231, 7.344, 9.225], [-3.999, 11.723, 9.443], [2.062, 7.261, 9.454], [-6.161, 7.316, 9.696], [-0.524, 5.116, 11.348], [-4.494, 4.566, 11.426], [-3.858, 9.684, 11.502], [-1.292, 7.969, 11.587], [2.115, 5.682, 11.651], [-2.407, 2.778, 11.922], [-7.949, 6.674, 12.664], [-5.339, 7.213, 12.682], [-2.598, 5.532, 13.141], [0.346, 3.429, 13.177], [0.065, 6.385, 13.618], [-2.901, 8.129, 13.66], [-5.521, 10.067, 13.754], [-2.851, 10.82, 14.484], [-0.175, 9.011, 14.426], [2.554, 7.031, 14.539], [-1.654, 3.908, 15.074], [-7.183, 7.688, 15.134], [-4.466, 5.835, 15.134], [-4.614, 8.518, 15.797], [-1.788, 6.65, 15.857], [0.974, 4.676, 15.86], [0.792, 7.47, 16.486], [-1.915, 9.355, 16.509], [-4.686, 11.319, 16.511], [-3.437, 4.299, 17.224], [-6.214, 6.237, 17.27], [-0.658, 2.318, 17.237], [-0.798, 5.088, 17.928], [-3.578, 7.051, 17.942], [-6.356, 8.995, 17.903], [-0.952, 7.845, 18.639], [-3.732, 9.787, 18.615], [1.836, 5.858, 18.6], [-2.477, 2.749, 19.26], [-5.224, 4.69, 19.29], [-7.991, 6.664, 19.302], [-2.612, 5.511, 20.021], [-5.332, 7.498, 20.092], [0.21, 3.529, 20.017], [0.014, 6.287, 20.713], [-2.745, 8.251, 20.768], [-5.481, 10.202, 20.726]]}, "structure_relaxed_in_r2scan": {"lattice_angstrom": [[4.156, 5.901, 0.0], [-8.311, 5.901, 0.0], [-0.376, 0.598, 36.873]], "species": ["Sc", "Sc", "Sc", "Rh", "Rh", "Rh", "Sc", "Sc", "Sc", "Rh", "Rh", "Rh", "Sc", "Sc", "Sc", "As", "As", "Sc", "Al", "As", "As", "As", "As", "In", "In", "In", "Al", "Al", "Al", "As", "As", "As", "As", "As", "As", "In", "In", "In", "Al", "As", "Al", "As", "Al", "As", "As", "As", "As", "In", "In", "In", "Al", "As", "Al", "As", "Al", "As", "As", "As", "As", "In", "In", "In", "Al", "As", "Al", "As", "Al", "As", "As", "As", "As", "In", "In", "In", "Al", "Al", "As", "Al", "As", "As", "As", "As", "In", "Sc", "Sc", "In", "As", "Sc", "Sc", "Sc", "Rh", "Rh", "Rh", "Sc", "Sc", "Sc", "Rh", "Rh", "Rh", "Sc", "Sc", "Sc", "Rh", "Rh", "Rh", "Sc", "Sc", "Sc", "Rh", "Rh", "Rh", "Sc", "Sc", "Sc", "Rh", "Rh", "Rh", "Sc", "Sc", "Sc", "Rh", "Rh", "Rh"], "cartesian_positions_angstrom": [[3.021, 6.492, -15.544], [-2.433, 10.38, -15.423], [0.28, 8.461, -15.43], [-6.696, 7.283, -14.733], [-1.307, 3.334, -14.716], [-4.045, 5.304, -14.641], [1.37, 4.143, -14.06], [-1.41, 6.062, -14.01], [-4.086, 8.056, -13.775], [-4.219, 10.971, -13.587], [1.248, 6.821, -13.434], [-1.296, 8.936, -13.358], [-0.282, 1.748, -12.788], [-3.174, 3.733, -12.447], [-5.99, 5.466, -12.38], [-6.142, 8.178, -11.913], [-2.255, 7.269, -11.657], [2.902, 4.87, -11.43], [-0.094, 6.037, -11.402], [1.945, 7.371, -11.029], [-4.278, 4.716, -9.637], [-4.006, 10.413, -9.255], [0.063, 4.615, -9.327], [-1.975, 8.718, -9.412], [-6.172, 8.789, -9.254], [-2.162, 3.252, -9.103], [-4.16, 5.827, -7.37], [-4.159, 11.782, -7.264], [0.015, 5.931, -7.249], [-2.087, 7.206, -7.273], [2.089, 7.283, -7.268], [-6.227, 7.192, -7.238], [-4.156, 4.554, -5.194], [-4.156, 10.455, -5.194], [0.0, 4.554, -5.194], [-2.078, 8.852, -5.194], [2.078, 2.951, -5.194], [-2.078, 2.951, -5.194], [-4.156, 5.901, -3.117], [-2.078, 7.249, -3.117], [4.156, 5.901, -3.117], [-6.233, 7.249, -3.117], [0.0, 5.901, -3.117], [2.078, 7.249, -3.117], [-4.156, 4.554, -1.039], [-4.156, 10.455, -1.039], [0.0, 4.554, -1.039], [-2.078, 8.852, -1.039], [2.078, 2.951, -1.039], [-2.078, 2.951, -1.039], [-4.156, 5.901, 1.039], [-2.078, 7.249, 1.039], [4.156, 5.901, 1.039], [-6.233, 7.249, 1.039], [0.0, 5.901, 1.039], [2.078, 7.249, 1.039], [-4.156, 4.554, 3.117], [-4.156, 10.455, 3.117], [0.0, 4.554, 3.117], [-2.078, 8.852, 3.117], [-6.233, 8.852, 3.117], [-2.078, 2.951, 3.117], [-4.156, 5.901, 5.194], [-2.078, 7.249, 5.194], [4.156, 5.901, 5.194], [-6.233, 7.249, 5.194], [0.0, 5.901, 5.194], [2.078, 7.249, 5.194], [0.066, 4.478, 7.223], [-4.162, 4.505, 7.212], [-4.21, 10.526, 7.273], [-2.157, 8.943, 7.182], [-2.058, 2.96, 7.268], [-6.158, 8.738, 7.42], [-0.104, 6.052, 9.082], [-4.199, 5.854, 9.257], [-2.211, 7.325, 9.187], [-3.991, 11.75, 9.436], [2.086, 7.28, 9.43], [-6.137, 7.321, 9.663], [-0.527, 5.193, 11.355], [-4.51, 4.584, 11.406], [-3.85, 9.737, 11.52], [-1.331, 7.997, 11.579], [2.122, 5.699, 11.615], [-2.459, 2.697, 12.022], [-7.905, 6.685, 12.645], [-5.33, 7.247, 12.681], [-2.594, 5.517, 13.126], [0.32, 3.427, 13.102], [0.097, 6.375, 13.621], [-2.893, 8.136, 13.67], [-5.543, 10.063, 13.75], [-2.857, 10.841, 14.461], [-0.188, 9.024, 14.435], [2.569, 7.032, 14.521], [-1.651, 3.908, 15.104], [-7.193, 7.717, 15.127], [-4.461, 5.836, 15.141], [-4.606, 8.511, 15.782], [-1.799, 6.652, 15.857], [0.964, 4.654, 15.852], [0.804, 7.444, 16.514], [-1.932, 9.363, 16.523], [-4.699, 11.316, 16.524], [-3.454, 4.294, 17.234], [-6.223, 6.228, 17.268], [-0.662, 2.306, 17.254], [-0.812, 5.069, 17.948], [-3.585, 7.041, 17.956], [-6.358, 8.97, 17.921], [-0.956, 7.832, 18.653], [-3.739, 9.776, 18.634], [1.825, 5.832, 18.618], [-2.48, 2.728, 19.299], [-5.246, 4.678, 19.318], [-7.998, 6.644, 19.313], [-2.626, 5.496, 20.062], [-5.342, 7.467, 20.123], [0.196, 3.512, 20.049], [0.011, 6.263, 20.75], [-2.753, 8.221, 20.794], [-5.486, 10.194, 20.747]]}}, {"contact_face": "(111)", "contact_strains_percent": [5.7, 4.0], "area_angstrom2": 98.1, "formula": "Al22As48In21Rh35Sc40", "electron_barrier_eV": 0.42, "hole_barrier_eV": 0.94, "interface_energy_J_per_m2": 0.3, "rough_electron_barriers_at_the_semiconductors_upper_and_lower_faces_from_the_field_in_its_middle_eV": [0.28, 0.56], "k_mesh": [4, 2, 1], "largest_force_eV_per_angstrom": 0.075, "relaxation_settled": true, "thickest_mixed_layer_angstrom": 0.7, "contact_atoms": 75, "contact_atoms_over_3.6_angstrom_from_the_semiconductors": 47, "structure_from_the_learned_potential": {"lattice_angstrom": [[-8.311, 0.0, 0.0], [-4.156, -11.803, 0.0], [3.188, 3.909, 37.16]], "species": ["Rh", "Rh", "Rh", "Rh", "Rh", "Sc", "Sc", "Sc", "Sc", "Sc", "Rh", "Rh", "Rh", "Rh", "Rh", "Al", "Sc", "Sc", "Sc", "Sc", "As", "As", "As", "As", "Al", "As", "As", "As", "As", "In", "In", "In", "In", "Al", "Al", "Al", "Al", "As", "As", "As", "As", "As", "As", "As", "As", "In", "In", "In", "In", "Al", "As", "Al", "As", "Al", "As", "Al", "As", "As", "As", "As", "As", "In", "In", "In", "In", "Al", "As", "Al", "As", "Al", "As", "Al", "As", "As", "As", "As", "As", "In", "In", "In", "In", "Al", "As", "Al", "As", "Al", "As", "Al", "As", "As", "As", "As", "As", "In", "In", "In", "In", "Al", "Al", "Al", "As", "Al", "As", "As", "As", "Sc", "In", "As", "As", "As", "As", "Sc", "Sc", "Sc", "Sc", "Sc", "Rh", "Rh", "Rh", "Rh", "Rh", "Sc", "Sc", "Sc", "Sc", "Sc", "Rh", "Rh", "Rh", "Rh", "Rh", "Sc", "Sc", "Sc", "Sc", "Sc", "Rh", "Rh", "Rh", "Rh", "Rh", "Sc", "Sc", "Sc", "Sc", "Sc", "Rh", "Rh", "Rh", "Rh", "Rh", "Sc", "Sc", "Sc", "Sc", "Sc", "Rh", "Rh", "Rh", "Rh", "Rh", "Sc", "Sc", "Sc", "Sc", "Sc"], "cartesian_positions_angstrom": [[-8.241, -10.203, -15.147], [-4.079, -7.852, -14.955], [-8.235, -0.731, -14.963], [-4.022, -3.032, -14.844], [-8.213, -5.548, -14.824], [-5.423, -10.219, -14.275], [-9.613, -7.9, -14.179], [-5.488, -0.668, -14.182], [-1.261, -3.078, -13.904], [-5.419, -5.525, -13.892], [-11.027, -10.13, -13.541], [-6.843, -2.732, -13.253], [-6.897, -8.01, -13.278], [-2.692, -5.816, -13.197], [-2.713, -0.542, -13.281], [-8.352, -10.182, -12.666], [-3.971, -8.27, -12.239], [-8.174, -0.538, -12.088], [-8.182, -5.957, -12.009], [-3.959, -2.386, -11.969], [-6.084, -10.154, -11.651], [-1.914, -4.155, -11.429], [-6.137, -4.216, -11.437], [-10.323, -10.649, -11.244], [-4.011, -5.509, -11.163], [-8.314, -7.113, -9.468], [-4.12, -1.222, -9.456], [-4.168, -7.241, -9.372], [-8.334, -1.238, -9.393], [-10.295, -8.819, -9.339], [-6.361, -8.829, -9.339], [-6.235, -2.77, -9.173], [-2.068, -2.81, -9.051], [-8.296, -5.949, -7.292], [-4.15, -0.012, -7.303], [-8.294, 0.009, -7.289], [-4.175, -5.91, -7.251], [-6.229, -10.45, -7.289], [-10.374, -10.44, -7.278], [-6.241, -4.566, -7.276], [-2.073, -4.628, -7.223], [-8.311, -7.249, -5.194], [-4.156, -7.249, -5.194], [-4.156, -1.348, -5.194], [-8.311, -1.348, -5.194], [-10.389, -8.852, -5.194], [-6.233, -8.852, -5.194], [-6.233, -2.951, -5.194], [-2.078, -2.951, -5.194], [-8.311, -5.901, -3.117], [-10.389, -10.455, -3.117], [-4.156, -5.901, -3.117], [-6.233, -10.455, -3.117], [-4.156, 0.0, -3.117], [-6.233, -4.554, -3.117], [0.0, 0.0, -3.117], [-2.078, -4.554, -3.117], [-8.311, -7.249, -1.039], [-4.156, -7.249, -1.039], [-4.156, -1.348, -1.039], [-8.311, -1.348, -1.039], [-10.389, -8.852, -1.039], [-6.233, -8.852, -1.039], [-6.233, -2.951, -1.039], [-2.078, -2.951, -1.039], [-8.311, -5.901, 1.039], [-10.389, -10.455, 1.039], [-4.156, -5.901, 1.039], [-6.233, -10.455, 1.039], [-4.156, 0.0, 1.039], [-6.233, -4.554, 1.039], [0.0, 0.0, 1.039], [-2.078, -4.554, 1.039], [-8.311, -7.249, 3.117], [-4.156, -7.249, 3.117], [-4.156, -1.348, 3.117], [-8.311, -1.348, 3.117], [-10.389, -8.852, 3.117], [-6.233, -8.852, 3.117], [-6.233, -2.951, 3.117], [-2.078, -2.951, 3.117], [-8.311, -5.901, 5.194], [-10.389, -10.455, 5.194], [-4.156, -5.901, 5.194], [-6.233, -10.455, 5.194], [-4.156, 0.0, 5.194], [-6.233, -4.554, 5.194], [0.0, 0.0, 5.194], [-2.078, -4.554, 5.194], [-4.198, -7.312, 7.18], [-8.267, -7.229, 7.274], [-8.329, -1.396, 7.24], [-4.151, -1.372, 7.304], [-10.376, -8.784, 7.198], [-6.241, -2.982, 7.323], [-2.083, -3.005, 7.319], [-6.247, -8.928, 7.332], [-4.173, -6.053, 9.23], [-8.246, -5.882, 9.336], [-4.099, 0.165, 9.243], [-2.108, -4.618, 9.513], [-0.118, -0.064, 9.295], [-10.465, -10.498, 9.197], [-6.14, -4.494, 9.541], [-6.2, -10.328, 9.544], [-4.024, -3.324, 10.882], [-10.438, -8.71, 11.076], [-8.263, -1.749, 11.073], [-8.206, -7.282, 11.343], [-4.415, -7.253, 11.381], [-4.4, -0.743, 11.506], [-6.348, -9.142, 12.062], [-6.861, -3.829, 12.274], [-2.238, -5.8, 12.25], [-2.099, -1.508, 12.61], [-10.914, -11.428, 12.23], [-3.738, -3.848, 13.295], [-3.678, -8.904, 13.258], [-7.706, -11.0, 13.358], [-7.852, -1.577, 13.587], [-7.886, -5.951, 13.356], [-5.117, -6.303, 13.93], [-9.195, -8.697, 13.99], [-9.239, -3.876, 14.395], [-5.094, -1.605, 14.138], [-5.038, -10.991, 14.348], [-2.318, -6.293, 14.943], [-6.441, -8.671, 14.93], [-6.455, -3.909, 15.025], [-2.293, -1.559, 15.18], [-10.598, -11.037, 15.017], [-3.729, -3.954, 15.958], [-7.789, -1.546, 16.151], [-7.878, -11.017, 15.959], [-3.634, -8.616, 15.874], [-7.798, -6.352, 15.897], [-5.049, -1.568, 16.872], [-5.054, -11.019, 16.944], [-9.206, -8.668, 16.746], [-5.07, -6.315, 16.711], [-9.224, -3.92, 16.926], [-2.253, -6.302, 17.642], [-6.429, -3.954, 17.708], [-2.322, -1.554, 17.82], [-10.589, -10.985, 17.756], [-6.416, -8.686, 17.654], [-3.669, -3.927, 18.602], [-7.808, -1.552, 18.74], [-7.823, -11.016, 18.663], [-3.648, -8.667, 18.577], [-7.832, -6.311, 18.51], [-9.191, -8.69, 19.498], [-4.998, -6.312, 19.392], [-9.209, -3.891, 19.547], [-5.059, -1.563, 19.594], [-5.05, -11.005, 19.61], [-2.275, -6.297, 20.285], [-6.425, -3.929, 20.341], [-2.265, -1.545, 20.523], [-10.551, -11.028, 20.486], [-6.43, -8.651, 20.328], [-7.808, -11.037, 21.388], [-3.636, -8.683, 21.276], [-7.789, -6.291, 21.073], [-3.645, -3.913, 21.3], [-7.816, -1.522, 21.39]]}, "structure_relaxed_in_r2scan": {"lattice_angstrom": [[-8.311, 0.0, 0.0], [-4.156, -11.803, 0.0], [3.151, 3.889, 37.144]], "species": ["Rh", "Rh", "Rh", "Rh", "Rh", "Sc", "Sc", "Sc", "Sc", "Sc", "Rh", "Rh", "Rh", "Rh", "Rh", "Al", "Sc", "Sc", "Sc", "Sc", "As", "As", "As", "As", "Al", "As", "As", "As", "As", "In", "In", "In", "In", "Al", "Al", "Al", "Al", "As", "As", "As", "As", "As", "As", "As", "As", "In", "In", "In", "In", "Al", "As", "Al", "As", "Al", "As", "Al", "As", "As", "As", "As", "As", "In", "In", "In", "In", "Al", "As", "Al", "As", "Al", "As", "Al", "As", "As", "As", "As", "As", "In", "In", "In", "In", "Al", "As", "Al", "As", "Al", "As", "Al", "As", "As", "As", "As", "As", "In", "In", "In", "In", "Al", "Al", "Al", "As", "Al", "As", "As", "As", "Sc", "In", "As", "As", "As", "As", "Sc", "Sc", "Sc", "Sc", "Sc", "Rh", "Rh", "Rh", "Rh", "Rh", "Sc", "Sc", "Sc", "Sc", "Sc", "Rh", "Rh", "Rh", "Rh", "Rh", "Sc", "Sc", "Sc", "Sc", "Sc", "Rh", "Rh", "Rh", "Rh", "Rh", "Sc", "Sc", "Sc", "Sc", "Sc", "Rh", "Rh", "Rh", "Rh", "Rh", "Sc", "Sc", "Sc", "Sc", "Sc", "Rh", "Rh", "Rh", "Rh", "Rh", "Sc", "Sc", "Sc", "Sc", "Sc"], "cartesian_positions_angstrom": [[-8.229, -10.194, -15.142], [-4.057, -7.865, -14.965], [-8.232, -0.702, -14.974], [-4.017, -3.011, -14.859], [-8.21, -5.557, -14.834], [-5.416, -10.202, -14.274], [-9.607, -7.918, -14.189], [-5.49, -0.646, -14.177], [-1.254, -3.059, -13.901], [-5.405, -5.535, -13.891], [-11.002, -10.117, -13.551], [-6.892, -2.647, -13.226], [-6.938, -8.002, -13.266], [-2.703, -5.909, -13.18], [-2.759, -0.529, -13.282], [-8.377, -10.173, -12.657], [-3.936, -8.325, -12.19], [-8.166, -0.466, -12.099], [-8.184, -5.957, -12.036], [-3.964, -2.39, -11.979], [-6.11, -10.09, -11.666], [-1.933, -4.176, -11.455], [-6.128, -4.221, -11.456], [-10.304, -10.675, -11.204], [-4.026, -5.524, -11.162], [-8.319, -7.098, -9.469], [-4.112, -1.24, -9.445], [-4.182, -7.225, -9.359], [-8.337, -1.247, -9.402], [-10.303, -8.79, -9.357], [-6.367, -8.809, -9.334], [-6.235, -2.774, -9.195], [-2.058, -2.837, -9.088], [-8.29, -5.943, -7.3], [-4.147, -0.01, -7.307], [-8.29, 0.007, -7.303], [-4.17, -5.895, -7.252], [-6.224, -10.447, -7.285], [-10.373, -10.427, -7.286], [-6.238, -4.556, -7.271], [-2.066, -4.62, -7.218], [-8.311, -7.249, -5.194], [-4.156, -7.249, -5.194], [-4.156, -1.348, -5.194], [-8.311, -1.348, -5.194], [-10.389, -8.852, -5.194], [-6.233, -8.852, -5.194], [-6.233, -2.951, -5.194], [-2.078, -2.951, -5.194], [-8.311, -5.901, -3.117], [-10.389, -10.455, -3.117], [-4.156, -5.901, -3.117], [-6.233, -10.455, -3.117], [-4.156, 0.0, -3.117], [-6.233, -4.554, -3.117], [0.0, 0.0, -3.117], [-2.078, -4.554, -3.117], [-8.311, -7.249, -1.039], [-4.156, -7.249, -1.039], [-4.156, -1.348, -1.039], [-8.311, -1.348, -1.039], [-10.389, -8.852, -1.039], [-6.233, -8.852, -1.039], [-6.233, -2.951, -1.039], [-2.078, -2.951, -1.039], [-8.311, -5.901, 1.039], [-10.389, -10.455, 1.039], [-4.156, -5.901, 1.039], [-6.233, -10.455, 1.039], [-4.156, 0.0, 1.039], [-6.233, -4.554, 1.039], [0.0, 0.0, 1.039], [-2.078, -4.554, 1.039], [-8.311, -7.249, 3.117], [-4.156, -7.249, 3.117], [-4.156, -1.348, 3.117], [-8.311, -1.348, 3.117], [-10.389, -8.852, 3.117], [-6.233, -8.852, 3.117], [-6.233, -2.951, 3.117], [-2.078, -2.951, 3.117], [-8.311, -5.901, 5.194], [-10.389, -10.455, 5.194], [-4.156, -5.901, 5.194], [-6.233, -10.455, 5.194], [-4.156, 0.0, 5.194], [-6.233, -4.554, 5.194], [0.0, 0.0, 5.194], [-2.078, -4.554, 5.194], [-4.208, -7.305, 7.176], [-8.274, -7.227, 7.268], [-8.326, -1.392, 7.243], [-4.155, -1.356, 7.298], [-10.387, -8.776, 7.204], [-6.233, -2.981, 7.34], [-2.09, -2.992, 7.32], [-6.253, -8.927, 7.339], [-4.162, -6.061, 9.244], [-8.259, -5.879, 9.341], [-4.113, 0.175, 9.261], [-2.111, -4.611, 9.482], [-0.134, -0.057, 9.312], [-10.475, -10.493, 9.187], [-6.138, -4.509, 9.532], [-6.214, -10.327, 9.533], [-4.014, -3.341, 10.91], [-10.421, -8.718, 11.077], [-8.259, -1.768, 11.042], [-8.217, -7.284, 11.326], [-4.4, -7.264, 11.398], [-4.385, -0.743, 11.503], [-6.341, -9.127, 12.068], [-6.851, -3.787, 12.269], [-2.227, -5.804, 12.266], [-2.088, -1.514, 12.614], [-10.916, -11.433, 12.219], [-3.727, -3.852, 13.32], [-3.654, -8.984, 13.245], [-7.691, -10.958, 13.345], [-7.861, -1.594, 13.574], [-7.826, -5.912, 13.337], [-5.104, -6.275, 13.919], [-9.19, -8.696, 13.996], [-9.231, -3.884, 14.391], [-5.087, -1.601, 14.133], [-5.046, -11.012, 14.348], [-2.295, -6.288, 14.951], [-6.422, -8.683, 14.936], [-6.428, -3.907, 15.041], [-2.3, -1.567, 15.19], [-10.602, -11.048, 15.016], [-3.719, -3.962, 15.957], [-7.794, -1.551, 16.15], [-7.876, -11.019, 15.957], [-3.63, -8.605, 15.854], [-7.788, -6.358, 15.876], [-5.049, -1.571, 16.863], [-5.041, -11.016, 16.945], [-9.2, -8.673, 16.737], [-5.054, -6.316, 16.709], [-9.21, -3.925, 16.932], [-2.239, -6.311, 17.647], [-6.44, -3.957, 17.705], [-2.326, -1.561, 17.821], [-10.594, -10.991, 17.752], [-6.408, -8.689, 17.645], [-3.665, -3.931, 18.598], [-7.823, -1.555, 18.74], [-7.823, -11.031, 18.661], [-3.642, -8.67, 18.564], [-7.825, -6.32, 18.489], [-9.188, -8.703, 19.48], [-5.001, -6.319, 19.375], [-9.217, -3.899, 19.545], [-5.083, -1.567, 19.581], [-5.068, -11.012, 19.6], [-2.287, -6.305, 20.283], [-6.434, -3.943, 20.32], [-2.279, -1.561, 20.526], [-10.574, -11.031, 20.478], [-6.442, -8.663, 20.312], [-7.836, -11.047, 21.4], [-3.656, -8.687, 21.258], [-7.81, -6.311, 21.049], [-3.671, -3.92, 21.286], [-7.835, -1.528, 21.393]]}}], "notes_on_the_results": {"notes": ["in cells 1, 2, 3 and 4 the two interfaces together are rich in the semiconductor's anions, as the search could choose among a face's endings and add atoms; a real contact with fewer to draw on could have another barrier", "in 1 of its 4 cells the two crystals have mixed, so the interface isn't abrupt: the barrier there is that of the mixed layer found, and not of the contact's own crystal and face, and the interface energy includes the heat of that reaction, as far as this thin cell and short search let it go", "the search could add or remove atoms at the chemical potentials given, as if from a reservoir, and the interface energy includes what that gained; had the two crystals been their only source, with pure elements left over or the alloy's proportions shifted, the same cells would give 1.08 J/m², or less if those elements reacted in turn"]}, "run_times": ["structure search with the learned potential PET-MAD, 5 runs (85 to 178 atoms): 314 to 918 s each on 16 vCPUs (AMD EPYC, Intel Xeon).", "r²SCAN relaxation in our DFT code, 4 runs (123 to 178 atoms): 132 to 443 s each on 16 vCPUs (AMD EPYC, Intel Xeon).", "r²SCAN single point in our DFT code (167 atoms): 336 s on 60 vCPUs (Intel Xeon).", "r²SCAN single point in our DFT code, 2 runs (166 to 178 atoms): 125 to 363 s each on 60 vCPUs (AMD EPYC, Intel Xeon).", "r²SCAN single point in our DFT code (123 atoms): 187 s on 16 vCPUs (AMD EPYC)."]}